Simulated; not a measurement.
{"formula": "La2Zn2O5", "space_group": "Pnma", "property": "large polarons", "method": {"name": "r²SCAN, by Fröhlich's model and Feynman's solution of it, from the band masses, the Born charges and the vibrations at Γ", "program": "dft", "known_error": "In our tests on six simple semiconductors and halides, the electrons' coupling lay within 20% of the value that follows from measurements in five (listed by Devreese, arXiv:cond-mat/0004497) and was half of it in CuCl (whose measured phonon we took from memory), and holes, edges of d or f bands and compounds of Pb, Bi or Po weren't tested."}, "notes": ["Masses are in electron masses, at the polar phonons' energy from each band edge, and α is the Fröhlich coupling. The model leaves out short-range forces, which can trap a carrier whatever its α.", "The remaining notes are on the crystal's structure and ground state.", "The gap of an oxide of Zn, Cd, In or tetravalent Sn in r²SCAN is often half the real one."], "values": {"electron_frohlich_coupling": 1.97, "electron_polaron_binding_meV": 117, "electron_polaron_mass_m_e": 0.69, "hole_frohlich_coupling": null, "hole_polaron_binding_meV": null, "hole_polaron_mass_m_e": null, "mean_longitudinal_polar_phonon_meV": 58}, "structure": {"cell": {"a": 5.545, "b": 15.868, "c": 5.682}, "sites": [["La", "8d", 0.0288, 0.1133, 0.4882], ["Zn", "4a", 0, 0, 0], ["Zn", "4c", 0.0439, 0.25, 0.9487], ["O", "4c", 0.399, 0.25, 0.8775], ["O", "8d", 0.0353, 0.6415, 0.9189], ["O", "8d", 0.2143, 0.5174, 0.2878]], "relaxed_in": "r²SCAN", "starting_structure": "a calculated one from the Alexandria database"}, "ground_state": {"method": "r²SCAN", "program": "dft", "energy_above_hull_meV_per_atom": 52, "magnetic_order": "none"}, "notes_on_the_results": {"notes": ["ε∞ is 4.43 and ε₀ is 24.4, and 1/ε∞ − 1/ε₀, as a mean over directions, is 0.185. The longitudinal polar modes that screen most lie between 39 and 73 meV.", "Electrons, at Γ: the conductivity mass is 0.47, and α uses ⟨√m⟩² = 0.47. Summed over the polar modes, α is 1.97, and with a mean phonon of 58 meV the length √(ħ/2mω) is 11.9 Å. The polaron is bound by 117 meV, and its mass is 0.69.", "Holes, at Γ: by our interpolation, one of their bands is flat, or curves the other way, in some direction, so no mass is given, and the model isn't applied.", "Each band within 0.12 eV of an edge is calculated out to 0.4 Å⁻¹ from it, and interpolated smoothly between the calculated directions. The conductivity mass is from the carriers' mean squared speed in those bands, by Boltzmann's weights. Their kT is set to two fifths of the phonons' energy, so that a parabolic band's current would be carried at that energy.", "For the coupling and the range of masses, a band is taken as a parabola in each direction, which understates α and the polaron's mass where it flattens further out. Where it doesn't reach the phonons' energy, the parabola is fitted where it comes nearest to that, and is rough. In the coupling, a split-off band counts by its Boltzmann factor at 300 K, or is left out if it's over 0.04 eV away and flat in some direction. A polaron's mass is the conductivity mass times the factor that Feynman's whole solution gives for the ellipsoid that best fits its band."]}, "run_times": {"this_property": ["r²SCAN DFPT Γ-point phonons, permittivity and Born charges with their ground state (36 atoms, 32 k-points, further k-points of its own for the field's response): 10 s on one H100 GPU.", "r²SCAN single point with band energies (36 atoms, 18 k-points, bands at 56 k-points): 30 s on 16 vCPUs (Intel Xeon).", "r²SCAN single point with band energies (36 atoms, 18 k-points, bands at 169 k-points): 2.9 min on 16 vCPUs (Intel Xeon).", "Together these used 54 vCPU-minutes and 10 s of an H100."]}}